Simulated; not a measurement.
{"formula": "Ca6Pd2Si", "space_group": "P-62m", "property": "orbital make-up of the electronic states", "method": {"name": "r²SCAN, with Löwdin's projections of the states", "program": "our DFT code", "known_error": "In our tests on 61 crystals, our DFT code and VASP agreed within 0.05 eV on a centre and 1 point on a share nine times in ten, but another choice of orbitals often changes a share by 10 to 60% of itself, and typically moves a centre by 0.1 eV, or by 0.3 for an early metal's d and 0.7 for a metal's p."}, "notes": ["Our DFT code projects the states on free atoms' orbitals, made orthogonal by Löwdin's method, and our own script averages over energy, so counts and shares are approximate.", "A shell's centre is the mean energy of the middle 80% of its filled states, over all its element's atoms, and its marks are the means around their 10% and 90% points. Its count includes its share of the bonds, so a formally empty shell has one too.", "Energies are from the Fermi level, and states are counted down to −12 eV, or −17 for Si 3p. A shell may have gaps between its marks, so its centre is a mean and needn't be a level. Weight in a distant band can pull a mark far out, and the centre too.", "Densities of states are of both spins, and are converged to about 5%, except beside narrow peaks and in dips. Those at the Fermi level are averaged over about 0.1 eV, so beside a steep edge they take in its tail.", "The empty d shell of Ca is projected on for the shares, and not for the counts.", "The d shell of Ca is wide enough to take in part of the neighbours' states, so its weight at the Fermi level can be too high."], "caution": "Some of these results are doubtful; see the notes after them.", "values": {"filled_shells": {"Pd 4d": {"electrons_per_atom": 9.7, "centre_eV": -2.75, "lower_mark_eV": -3.0, "upper_mark_eV": -2.4}, "Si 3p": {"electrons_per_atom": 4.4, "centre_eV": -1.87, "lower_mark_eV": -3.0, "upper_mark_eV": -0.8}}, "states_at_the_fermi_level_per_eV_per_atom": 0.6, "mean_states_per_eV_per_atom_in_ranges_from_the_fermi_level": {"−1.5 to 0 eV": 0.33, "−0.3 to 0 eV": 0.57, "0 to 0.3 eV": 0.61, "0 to 1.5 eV": 0.81}, "shares_at_the_fermi_level_percent": {"Ca 3d": 49, "Si 3p": 8, "Pd 4d": 3, "the rest": 40}, "states_at_the_fermi_level_per_eV_per_atom_of_its_element": {"Ca 3d": 0.44, "Pd 4d": 0.078, "Si 3p": 0.43}}, "structure": {"cell": {"a": 7.819, "c": 4.669}, "sites": [["Ca", "3f", 0.2592, 0, 0], ["Ca", "3g", 0.5909, 0, 0.5], ["Pd", "2c", "1/3", "2/3", 0], ["Si", "1b", 0, 0, 0.5]], "relaxed_in": "r²SCAN", "starting_structure": "a calculated one from the Open Quantum Materials Database"}, "ground_state": {"method": "r²SCAN", "program": "our DFT code", "energy_above_hull_meV_per_atom": 75, "magnetic_order": "none"}, "notes_on_the_results": {"notes": ["Within 1.5 eV of the Fermi level the density of states, per eV and atom and averaged over about 0.1 eV, is highest (1.31) at +1.25 eV. Within 1.5 eV of the Fermi level it is lowest (0.068) at −1.10 eV.", "The rest of the states lies in shells that aren't named, such as most elements' outer s, or in no orbital, as between the atoms. At the Fermi level it is so large that the named shells are a poor description. Most metals' empty p shells aren't projected on, so their neighbours' counts and shares take in part of that weight."]}, "run_times": {"this_property": ["Our DFT code, r²SCAN single point with density of states, 2 runs (9 atoms, 288 k-points, 1,400-point k-mesh for the density of states): 23 to 24 s each on 16 vCPUs (AMD EPYC).", "Of these, the runs added for the analysis of the shells (methods run: r²SCAN) used 6.4 vCPU-minutes.", "Of these, the runs added for the analysis of the Fermi level (methods run: r²SCAN) used 6.1 vCPU-minutes.", "A calculation may also rest on runs that weren't added for it."]}}